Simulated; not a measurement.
{"subject": "a clean grain boundary", "material": "Ir (fcc)", "boundary": "Σ25 (534)[11-2] symmetric tilt boundary", "method": "Plane-wave PAW DFT in our DFT code, at 0 K, without vibrations or spin–orbit coupling. The cell is a periodic bicrystal of 90 atoms, with two equivalent boundaries about 13 Å apart. r²SCAN relaxed its atoms (to 0.01 eV/Å, from a shaken start in place of the program's test for saddles) and its third vector, with the other two held at r²SCAN's bulk lattice. The boundary's energy is the bicrystal's excess over the perfect crystal, on the same k-points in the plane. The work of separation is the energy to part one boundary into two faces in the same repeat, so it has no plastic work and no larger reconstruction. The faces are as the cut leaves them, and may keep part of the boundary. r²SCAN relaxed the faces on a coarser mesh, and their energy is on the bicrystal's. The values in PBEsol and RPBE are single points on r²SCAN's structures, scaled evenly to each method's own bulk volume. The bicrystal's mesh has 64 k-points, a Gaussian smearing of 0.15 eV is extrapolated to none, and the smooth cutoff's middle is 570 eV in r²SCAN, 450 eV in PBEsol and 450 eV in RPBE. The search for lower electronic states was on for these energies.", "search": "Potentials only proposed the structures. 682 trials, many with annealing, varied the grains' slide and the boundary's number of atoms, in repeats of up to 2 coincidence cells. Most ran on the learned potential NEP89, and the learned potential PET-MAD ranked the best. The first two searches, which were independent, ended on the same energy. r²SCAN relaxed 3 candidates, and this is the lowest that ended soundly, or the simplest within 0.003 J/m² plus 0.7% of it. The cut is the weakest that the potential found among 69 flat and wavy ones, with the two weakest compared in r²SCAN.", "lab_check": "This sort missed its lab check, of clean boundaries in metals. The median of three of our higher-energy boundaries stood for a polycrystal. The energies were measured hot, and ours are at 0 K. Works of separation are unchecked.", "our_tests": "These are of samples from all our crystals. Of 62 boundaries searched again, about three times as long and from other seeds, 4 fell by 3 to 5% in energy and no other by over 1%. In 30, grains 1.7 times as thick changed the energy by 1.3% on average (at most 6.5%), and the excess volume by 0.03 Å (10% of its mean). Relaxing 13 again, with no symmetry and the program's own tolerances and test for saddles, left 12 within 0.5%, while one grain of the other transformed. On six, VASP's r²SCAN was within 3% of our DFT code's in the work of separation, and in the energy within 4%, or 0.003 J/m² for a twin of 0.02.", "geometry": {"relation": "The upper grain is the lower one turned by 180° about the boundary's normal.", "disorientation_deg": 51.7, "lower_grain's_directions": {"x": "[11-2]", "y": "[-571]"}, "r²SCAN_lattice_constants_A": [3.845, 3.845, 3.845], "in_series": ["symmetric tilt about [11-2], at 156.9° (the tilt angle, which is 0° on (1-10))"]}, "boundary_energy_J_m2": {"r²SCAN": 1.595, "PBEsol": 1.715, "RPBE": 1.448}, "work_of_separation_J_m2": {"r²SCAN": 4.15, "PBEsol": 4.41, "RPBE": 3.33}, "agreement": "The methods agree on the sign of the boundary's energy, and span 17% of r²SCAN's value. The methods agree on the sign of the work of separation, and span 26% of r²SCAN's value.", "r²SCAN_form": {"about": "A bond joins atoms within 3.28 Å. An atom is disturbed if its nearest shells, of twelve or more atoms, lie, as a root mean square, over a tenth of the shortest bond from their places in either grain. A hole's radius is the distance from its middle to the nearest nucleus. Counts are for one boundary.", "excess_volume_A3_per_A2": 0.3, "repeat_in_coincidence_cells": 1, "repeat's_area_A2": 52.3, "the_boundary's_plane_is": "a glide plane", "disturbed_atoms_per_nm2": 34.4, "net_bonds_missing_per_nm2": 19.1, "bonds_cut_in_separation_per_nm2": 53.6, "shortest_distances_A": {"bicrystal": {"Ir–Ir": 2.54}, "bulk": {"Ir–Ir": 2.72}}, "roomiest_hole's_radius_A": {"bicrystal": 2.2, "bulk": 1.92}}, "r²SCAN_sites": {"about": "The 12 most disturbed of the boundary's unlike sites, and then the bulk's.", "columns": ["element", "height_over_the_boundary_A", "in_each_repeat", "bonds", "shortest_bond_A", "mean_bond_A", "voronoi_volume_A3", "bader_charge_e"], "rows": [["Ir", 0.52, 2, 9, 2.54, 2.6, 14.3, 0.01], ["Ir", 1.85, 2, 11, 2.65, 2.74, 15.4, -0.01], ["Ir", 1.43, 2, 11, 2.57, 2.7, 14.7, -0.04], ["Ir", 1.68, 2, 12, 2.56, 2.72, 14.1, -0.03], ["Ir", 1.16, 2, 10, 2.54, 2.69, 15.4, 0.01], ["Ir", 2.13, 2, 11, 2.62, 2.73, 15.2, -0.01], ["Ir", 0.56, 2, 11, 2.63, 2.72, 15.0, 0.01], ["Ir", 0.42, 2, 12, 2.67, 2.83, 16.1, 0.0], ["Ir", 2.48, 2, 11, 2.56, 2.7, 14.9, 0.01], ["Ir", 2.79, 2, 12, 2.54, 2.73, 14.3, -0.02], ["Ir", 3.27, 2, 12, 2.64, 2.74, 14.4, -0.01], ["Ir", 3.0, 2, 12, 2.65, 2.74, 14.5, -0.01], ["Ir", "bulk", null, 12, 2.72, 2.72, 14.2, 0.0]]}, "r²SCAN_other_forms": [{"repeat_in_coincidence_cells": 2, "boundary_energy_J_m2": 1.724, "excess_volume_A3_per_A2": 0.31}, {"repeat_in_coincidence_cells": 1, "boundary_energy_J_m2": 1.735, "excess_volume_A3_per_A2": 0.31}], "r²SCAN_structure": {"about": "The relaxed bicrystal, in Cartesian Å. One boundary lies at z = 12.53, and the other at about 0.", "cell": [[4.709, 0.0, 0.0], [1.57, 11.1, 0.0], [0.0, 0.0, 25.063]], "atoms": ["Ir 2.36 1.54 0.42", "Ir 2.38 4.21 0.52", "Ir 4.71 2.98 0.56", "Ir 4.74 0.40 1.16", "Ir 3.89 10.15 1.43", "Ir 1.61 8.70 1.68", "Ir 3.96 7.39 1.85", "Ir 1.54 6.09 2.13", "Ir 3.93 4.77 2.48", "Ir 1.55 3.43 2.79", "Ir 3.91 2.10 3.00", "Ir 1.58 0.79 3.27", "Ir 5.49 10.54 3.56", "Ir 3.15 9.20 3.83", "Ir 5.49 7.88 4.09", "Ir 3.14 6.54 4.34", "Ir 0.79 5.22 4.64", "Ir 3.14 3.89 4.90", "Ir 0.77 2.54 5.22", "Ir 3.14 1.21 5.46", "Ir 2.35 10.98 5.70", "Ir 4.71 9.66 6.01", "Ir 2.35 8.32 6.27", "Ir 4.71 6.98 6.52", "Ir 2.35 5.67 6.83", "Ir 4.71 4.34 7.07", "Ir 2.37 3.01 7.32", "Ir 4.71 1.66 7.63", "Ir 2.35 0.33 7.89", "Ir 1.57 10.11 8.19", "Ir 3.92 8.77 8.44", "Ir 1.56 7.45 8.71", "Ir 3.92 6.11 8.97", "Ir 1.56 4.76 9.26", "Ir 3.94 3.45 9.53", "Ir 1.59 2.12 9.74", "Ir 3.92 0.78 10.05", "Ir 3.16 10.56 10.41", "Ir 5.45 9.26 10.69", "Ir 3.10 7.95 10.85", "Ir 5.53 6.50 11.10", "Ir 3.11 5.15 11.38", "Ir 3.14 2.57 11.97", "Ir 0.76 1.34 12.02", "Ir 0.78 4.01 12.11", "Ir 3.92 9.56 12.95", "Ir 3.90 6.89 13.05", "Ir 1.57 8.12 13.09", "Ir 1.54 10.70 13.69", "Ir 2.39 0.95 13.96", "Ir 4.67 2.40 14.21", "Ir 2.32 3.71 14.38", "Ir 4.73 5.01 14.66", "Ir 2.35 6.33 15.01", "Ir 4.73 7.67 15.32", "Ir 2.37 9.00 15.53", "Ir 4.70 10.31 15.80", "Ir 0.78 0.56 16.09", "Ir 3.13 1.90 16.36", "Ir 0.79 3.22 16.63", "Ir 3.14 4.56 16.87", "Ir 5.49 5.88 17.17", "Ir 3.14 7.21 17.43", "Ir 5.51 8.56 17.75", "Ir 3.14 9.89 17.99", "Ir 3.92 0.12 18.23", "Ir 1.57 1.43 18.54", "Ir 3.92 2.77 18.80", "Ir 1.57 4.12 19.05", "Ir 3.92 5.43 19.36", "Ir 1.57 6.76 19.61", "Ir 3.91 8.09 19.85", "Ir 1.57 9.44 20.16", "Ir 3.93 10.77 20.43", "Ir 4.71 0.99 20.72", "Ir 2.35 2.33 20.97", "Ir 4.71 3.65 21.24", "Ir 2.35 4.99 21.50", "Ir 4.72 6.34 21.79", "Ir 2.34 7.65 22.06", "Ir 4.69 8.98 22.27", "Ir 2.36 10.32 22.58", "Ir 3.11 0.54 22.94", "Ir 0.82 1.84 23.22", "Ir 3.18 3.15 23.39", "Ir 0.75 4.60 23.63", "Ir 3.17 5.94 23.91", "Ir 3.14 8.53 24.50", "Ir 5.52 9.76 24.55", "Ir 5.50 7.09 24.64"]}, "run_times": ["search for the boundary's low forms, on the learned potential NEP89 (in LAMMPS) and the learned potential PET-MAD, 2 runs: 355 to 442 s each on 16 vCPUs (AMD EPYC).", "r²SCAN relaxation of the bulk, in our DFT code (1 atoms): 14 s on 16 vCPUs (AMD EPYC).", "r²SCAN relaxation of one form of the boundary, with single points of it and of the perfect crystal, in our DFT code, 2 runs (88 to 90 atoms): 649 s each on 16 vCPUs (AMD EPYC, Intel Xeon).", "r²SCAN relaxation of one form of the boundary, with single points of it and of the perfect crystal, in our DFT code (178 atoms): 1,043 s on 32 vCPUs (AMD EPYC).", "r²SCAN single points of the bicrystal and the perfect crystal, in our DFT code, in which at least one calculation stopped for want of memory, 2 runs: 1,860 to 2,114 s each on 16 vCPUs (AMD EPYC, Intel Xeon).", "r²SCAN single points of the bicrystal and the perfect crystal, in our DFT code, 3 runs (88 to 178 atoms): 1,642 to 4,513 s each on 32 vCPUs (AMD EPYC, Intel Xeon).", "search for the weakest cut, on the learned potential PET-MAD (90 atoms): 120 s on 16 vCPUs (AMD EPYC).", "r²SCAN relaxation and single point of the cleaved cell, in our DFT code, 2 runs (90 atoms): 1,624 to 2,087 s each on 32 vCPUs (AMD EPYC).", "PBEsol relaxation of the bulk, in our DFT code (1 atoms): 16 s on 16 vCPUs (AMD EPYC).", "PBEsol single points of the bicrystal and the perfect crystal, in our DFT code (90 atoms): 960 s on 16 vCPUs (AMD EPYC).", "PBEsol single point of the cleaved cell, in our DFT code (90 atoms): 507 s on 32 vCPUs (AMD EPYC).", "RPBE relaxation of the bulk, in our DFT code (1 atoms): 12 s on 16 vCPUs (AMD EPYC).", "RPBE single points of the bicrystal and the perfect crystal, in our DFT code (90 atoms): 998 s on 16 vCPUs (AMD EPYC).", "RPBE single point of the cleaved cell, in our DFT code (90 atoms): 537 s on 32 vCPUs (AMD EPYC).", "r²SCAN single points of the bicrystal and the perfect crystal, in our DFT code, in which at least one calculation stopped for want of memory: 2,571 s on 32 vCPUs (AMD EPYC)."]}